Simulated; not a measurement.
{"formula": "GeNb3O6", "space_group": "P6_3/mcm", "property": "optical response and colour of a metal", "method": {"name": "r²SCAN", "program": "dft", "known_error": "In our tests on 21 metals, its reflectance near 633 nm missed the measured one by 4 percentage points in the median, but by 19 to 28 in copper, TiN and AuAl₂, and in an earlier test by 38 in VN."}, "notes": ["The spectrum is that of independent particles, without local fields or spin–orbit coupling. The free electrons' damping isn't calculated, but taken as 0.1 eV. The transitions between bands are smeared by 0.1 eV, and their lifetimes, which would smooth peaks and dips, are left out.", "A reflectance is a flat surface's at normal incidence, and the colour is that of its mirror reflection in daylight. They and ε are means over polarisations. The film is free-standing and has that mean ε, and the sunlight is AM1.5G. The sphere is far smaller than the wavelength, and a value for a range is a mean over photon energy.", "Correlation, which makes the electrons of a narrow d band heavier, is left out, so the real plasma energies are probably lower.", "The lowest plasmon is taken as the first energy at which ε₁ rises through zero with an ε₂ under 2, or under 5 if that zero is sharp. The strongest peak of energy loss can lie far higher. Over 8 eV ε₁ often grazes zero, so the plasmon can be many eV wide, and another zero could have counted. Its energy hasn't been tested against measurement."], "values": {"unscreened_plasma_energy_of_free_electrons_eV": 2.1, "least_unscreened_plasma_energy_over_polarisations_eV": 0.3, "polarisation_of_plasmon_and_onset": "across c", "lowest_plasmon_eV": 13.62, "interband_onset_eV": null, "reflectance_percent": {"450 nm": 34, "550 nm": 29, "633 nm": 26, "650 nm": 26}, "permittivity_at_633_nm": {"ε1": 9.6, "ε2": 0.58}, "interband_ε2": {"0.5 eV": 1.3, "0.75 eV": 1.2, "1 eV": 1.1, "1.25 eV": 0.7, "1.5 eV": 0.02, "2 eV": 0.68, "3 eV": 9.0, "5 eV": 5.9}, "colour_CIELAB": {"L*": 61, "a*": 0, "b*": -7, "C*": 7}, "sunlight_absorbed_by_an_opaque_piece_percent": 74, "daylight_through_a_10_nm_film_percent": 66, "width_of_hyperbolic_range_eV": 0.44, "absorption_of_a_small_sphere_in_water_um2_per_um3": {"400 to 700 nm": 4.1, "700 to 1350 nm": 1.5}, "mean_interband_ε2_from_800_to_2500_nm": 0.84}, "structure": {"cell": {"a": 5.083, "c": 11.855}, "sites": [["Ge", "2b", 0, 0, 0], ["Nb", "2a", 0, 0, 0.25], ["Nb", "4c", "1/3", "2/3", 0.25], ["O", "12k", 0.3281, 0, 0.1448]], "relaxed_in": "r²SCAN", "starting_structure": "a guess, made by putting other elements into a known structure and scaling its cell"}, "ground_state": {"method": "r²SCAN", "program": "dft", "energy_above_hull_meV_per_atom": 294, "magnetic_order": "none"}, "notes_on_the_results": {"notes": ["The free electrons' plasma energy is 2.10 eV (2.6 across c and 0.3 along c). The plasmon is given for light polarised across c, where the crystal conducts best. That polarisation's ε₁ first rises through zero at 0.87 eV, but with an ε₂ of 2.2 that is too damped to count as a plasmon. With such a loss a zero counts only if its width is under a fifth of its energy, and this one's width is 0.21 eV, which depends on the assumed damping. The lowest zero that is sharp, or has little loss, is the plasmon at 13.62 eV.", "Up to 8 eV, the mean ε₂ of the transitions between bands has local peaks of 9.0 at 3.0 eV, 9.0 at 4.1 eV, 6.5 at 5.7 eV and 6.0 at 7.1 eV. For light polarised across c, the ε₂ of the transitions between bands is already over 1 at 0.3 eV, the lowest energy that is looked at, so no onset is given. But it falls under 1 higher up. Counting only energies below 5 eV, it stays there longest from 1.25 eV, and that stretch ends at 2.18 eV. A clear window, in which it stays under 1 just above the plasmon, is looked for only where the plasmon lies under 5 eV.", "At 633 nm, depending on the polarisation, it reflects 27% across c and 24% along c, a contrast of 3 points.", "Between 0.5 and 5 eV, a small sphere of it in water absorbs with its most prominent peak at 0.74 eV, where its cross-section for each volume is 18 μm² per μm³ and ε is −3.1 + 3.0i for the polarisation that absorbs most. By 5 eV that cross-section has risen further, to 35. The sphere's plasmon needs ε₁ near −3.5 and a small ε₂.", "From 0.3 eV, the lowest energy that is looked at, to 0.74 eV the crystal is hyperbolic: ε₁ is negative for one polarisation and positive for another, and in both larger in size than ε₂. The loss matters least at 0.46 eV, where ε is −22 + 8.2i across c and 6.6 + 1.0i along c. Its upper end is set by the negative ε₁, and just beyond it ε is −2.8 + 2.9i across c."]}, "run_times": {"this_property": ["r²SCAN single point with independent-particle optics (20 atoms, 324 k-points, 113 empty bands): 69 min on 4 vCPUs (AMD EPYC)."]}}